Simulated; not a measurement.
{"material": "amorphous SiO₂/largely crystalline HfO₂ with an oxide layer of 75% Ho and 25% Nb", "family": "dipole layers between amorphous silica and largely crystalline hafnia", "design": {"dopant": "Nb", "codopant": "Ho", "share": 75}, "added_cations_1e14_per_cm2": {"Ho": 5.44, "Nb": 1.81}, "method": "Learned potentials made this structure. NEP89 quenched the two films, and PET-MAD relaxed them, and then, with every mass set to 25 u, melted the middle of the stack at 5000 K, held it at 3200 K for 4.5 ps, cooled it to 1400 K in 9 ps and then to 100 K, and relaxed it. r²SCAN in our DFT code at 500 eV (PAW, Γ point, dipole correction) then relaxed it for up to 12 steps, towards 0.12 eV/Å. Atoms tagged 0 stayed where the potentials put them, and those tagged 2 moved as one body. The undoped stacks' and crystalline oxides' values were calculated beforehand in our DFT code, with the same PAW files. A threshold shift is the vacuum step of a blank, which is the same stack with a layer of HfO₂, less this stack's. The learned potential is poor for open 4f shells, so it melted Y in place of Ho, and only the DFT relaxation tells the two apart. There Ho is trivalent, with its 4f electrons held in the core, so their levels are left out of the gap.", "check_against_measurements": "This method missed its check: for six elements, differences between mean shifts were 0.32 V off, where 0.25 was allowed and predicting no change gives 0.44. That supports a large change's direction, and not its size. The other quantities are unchecked. No measured shift was compared for Ho. No measured shift was compared for Nb.", "limits": "There is no silicon channel, gate metal or fixed charge, and the layer was put at the interface by hand. The potentials have no explicit long-range electrostatics. PET-MAD's energies favour large dipoles more than r²SCAN's do, so it probably exaggerates differences between layers. The slab's free faces can set its gap. The melt's height is fixed by an assumed volume for each oxide, which the added thickness mostly repeats.", "note": "This is one small glass. Its step scatters from glass to glass by 0.6 to 1.2 V, depending on the layer, so only the mean of many is a prediction. A state's shares are as our DFT code divides it among the atoms, and another division would give other shares.", "caution": "Some of these results are doubtful; see the notes after them.", "zero_of_the_shifts": "The blank only adds HfO₂ to HfO₂, which should shift nothing, yet its vacuum step lies 0.26 ± 0.05 V from that of the stack with no layer, for an unknown cause. So the zero of these shifts is unsure by about that much, and those from the blank were mostly more negative than the measured ones.", "threshold_shift_of_all_cells_V": {"mean": -0.393, "standard_error": 0.077, "cells": 127, "mean_from_the_stack_with_no_layer": -0.137}, "r2SCAN": {"vacuum_step_hafnia_less_silica_eV": -1.944, "slab_gap_eV": 3.586, "highest_filled_state_shares": {"Si": 0.01, "O": 0.95, "Hf": 0.01, "Ho": 0.03, "Nb": 0.0}, "lowest_empty_state_shares": {"Si": 0.0, "O": 0.36, "Hf": 0.13, "Ho": 0.01, "Nb": 0.5}, "threshold_shift_V": 0.149, "largest_force_left_eV_per_angstrom": 0.052, "dopants": {"Ho": {"effective_coordination_number": 4.75, "oxygen_bond_angstrom": 2.206, "share_of_its_oxygens_on_Si": 0.44, "share_of_its_oxygens_on_Hf": 0.48}, "Nb": {"effective_coordination_number": 4.48, "oxygen_bond_angstrom": 1.915, "share_of_its_oxygens_on_Si": 0.0, "share_of_its_oxygens_on_Hf": 0.78}}, "Si_O_Si_bridges": 44, "oxygens_on_one_Si": 8, "O_O_bonds": 0}, "structure_from_the_learned_potentials": {"cell_angstrom": [10.5, 10.5, 29.0], "elements": "Si O O Si O O Si O O O O O O O O O O O Si Si O Si O O O O Si Si O O Si O O Si Si O Si O Si Si O O O O Si Si O O O O O O O Si Si O O O Si Si Si O O Si O O O Si O O O Si O O O O Hf O O O O Hf O O O O Hf O O O O O O Hf O Hf O O Hf O O O O Hf Hf Hf Hf Hf O Hf Hf Hf Hf O Hf Hf Hf O Hf O O O O Hf O Hf O O O O O O O O O O Hf O O Hf O Hf O O O O O Ho Ho O O Ho Ho O O O Ho O O Nb Nb O O O O Ho", "tags": "0010011010001101100100001001101110110010011110000110110111001001011101011112112111121122221212222122122211212111212211221112211122121222112221121111111111111111111111", "positions_angstrom": [[9.808, 4.388, 5.909], [6.827, 3.411, 7.703], [9.908, 7.066, 11.874], [0.954, 9.727, 6.357], [6.502, 7.398, 5.361], [4.892, 7.062, 9.868], [2.973, 4.499, 9.205], [2.878, 5.903, 8.265], [8.572, 7.83, 9.688], [0.759, 0.532, 5.371], [5.803, 4.938, 5.913], [9.678, 7.114, 7.365], [5.45, 5.925, 12.113], [6.273, 0.74, 12.297], [9.866, 4.404, 7.524], [2.999, 8.399, 8.958], [0.545, 9.468, 13.897], [4.779, 7.23, 7.198], [6.358, 0.833, 6.345], [9.503, 9.769, 13.402], [8.28, 4.0, 5.515], [10.03, 7.358, 5.801], [0.396, 3.266, 5.416], [7.738, 0.859, 7.243], [6.285, 4.69, 9.945], [0.888, 8.255, 5.675], [6.811, 3.658, 6.106], [9.707, 8.273, 10.802], [2.466, 9.91, 11.16], [4.859, 0.7, 7.061], [10.476, 4.169, 8.966], [2.85, 7.426, 11.459], [6.44, 3.397, 12.262], [3.263, 0.778, 7.495], [5.843, 3.446, 9.0], [3.075, 4.694, 10.785], [3.914, 7.117, 8.541], [10.159, 9.804, 7.379], [6.777, 1.98, 11.479], [6.037, 6.415, 6.556], [4.265, 3.652, 8.522], [0.042, 4.457, 12.327], [6.215, 2.136, 9.945], [1.538, 3.771, 8.88], [4.556, 7.151, 11.466], [0.844, 1.93, 6.221], [7.196, 6.24, 7.714], [6.655, 10.052, 5.364], [10.175, 5.834, 5.235], [0.666, 1.263, 10.725], [10.153, 5.464, 9.899], [2.39, 1.992, 6.784], [0.64, 8.414, 10.048], [2.308, 1.003, 10.629], [7.415, 8.677, 5.758], [9.431, 9.586, 11.728], [9.586, 3.039, 9.676], [2.975, 0.948, 9.121], [9.21, 0.554, 7.89], [8.287, 7.394, 8.133], [9.627, 1.627, 10.42], [6.299, 2.237, 5.5], [8.869, 8.301, 5.113], [2.209, 8.502, 10.349], [10.222, 1.77, 7.421], [8.104, 5.236, 11.77], [8.499, 1.947, 11.592], [6.537, 4.863, 11.526], [7.6, 8.695, 7.4], [9.004, 0.475, 9.473], [2.43, 9.941, 7.025], [9.69, 5.519, 11.461], [2.752, 10.496, 20.174], [8.307, 8.854, 13.94], [6.458, 6.773, 15.794], [6.212, 8.905, 23.875], [6.013, 2.547, 17.73], [5.671, 7.723, 19.383], [2.714, 8.907, 23.877], [3.987, 9.151, 17.552], [8.081, 6.141, 18.451], [1.036, 0.462, 19.014], [6.35, 5.384, 20.235], [4.458, 6.502, 21.873], [8.62, 4.789, 15.081], [1.596, 2.39, 19.477], [4.457, 2.504, 23.449], [9.71, 6.466, 23.834], [0.96, 9.226, 22.064], [2.71, 3.653, 23.887], [3.315, 7.612, 14.901], [6.208, 1.211, 23.82], [2.648, 5.121, 20.202], [2.711, 10.342, 22.344], [0.952, 1.256, 21.864], [6.212, 10.342, 22.347], [4.456, 1.251, 21.863], [2.802, 0.296, 14.774], [9.712, 10.346, 22.35], [9.712, 8.909, 23.882], [9.756, 4.899, 20.3], [4.461, 9.224, 22.058], [7.961, 1.255, 21.868], [4.462, 7.758, 23.454], [0.778, 4.137, 18.793], [8.121, 4.224, 19.325], [0.958, 2.504, 23.454], [3.876, 0.474, 16.462], [6.205, 3.653, 23.877], [1.225, 7.185, 19.874], [7.602, 7.338, 19.928], [7.793, 0.628, 19.434], [7.963, 7.758, 23.454], [6.172, 10.24, 20.268], [6.208, 5.093, 22.353], [2.709, 5.093, 22.359], [4.429, 5.96, 19.448], [9.557, 3.332, 18.279], [0.961, 7.76, 23.459], [9.708, 1.214, 23.824], [3.273, 4.454, 14.528], [1.025, 8.882, 18.725], [2.95, 1.941, 11.717], [9.71, 5.096, 22.36], [7.964, 6.504, 21.872], [3.526, 4.286, 16.405], [9.659, 7.764, 19.88], [5.215, 9.663, 15.4], [7.961, 3.978, 22.067], [7.964, 9.227, 22.061], [0.838, 6.109, 18.358], [2.711, 6.465, 23.83], [9.716, 0.278, 20.021], [2.706, 1.211, 23.815], [0.96, 3.98, 22.072], [6.214, 6.462, 23.824], [4.663, 7.771, 16.201], [3.198, 7.702, 19.801], [4.456, 3.975, 22.062], [7.958, 2.507, 23.454], [9.708, 3.655, 23.886], [4.408, 9.401, 19.483], [10.059, 10.309, 17.296], [0.956, 6.507, 21.876], [4.912, 8.421, 12.41], [7.114, 4.218, 17.308], [4.146, 6.108, 17.376], [3.676, 2.382, 20.002], [2.712, 9.063, 13.474], [9.245, 7.382, 16.582], [4.581, 2.442, 16.242], [6.374, 9.568, 13.562], [9.322, 3.109, 13.631], [9.275, 0.806, 13.978], [2.019, 0.769, 17.248], [7.936, 9.052, 18.665], [0.722, 0.798, 15.342], [6.975, 2.571, 19.628], [4.565, 3.872, 18.65], [7.945, 5.859, 16.384], [9.672, 8.609, 17.97], [7.291, 1.059, 17.583], [0.765, 2.65, 14.208], [1.82, 3.86, 17.113], [4.61, 1.04, 18.502], [2.273, 3.733, 12.751]]}, "structure_after_r2SCAN": {"cell_angstrom": [10.5, 10.5, 29.0], "elements": "Si O O Si O O Si O O O O O O O O O O O Si Si O Si O O O O Si Si O O Si O O Si Si O Si O Si Si O O O O Si Si O O O O O O O Si Si O O O Si Si Si O O Si O O O Si O O O Si O O O O Hf O O O O Hf O O O O Hf O O O O O O Hf O Hf O O Hf O O O O Hf Hf Hf Hf Hf O Hf Hf Hf Hf O Hf Hf Hf O Hf O O O O Hf O Hf O O O O O O O O O O Hf O O Hf O Hf O O O O O Ho Ho O O Ho Ho O O O Ho O O Nb Nb O O O O Ho", "tags": "0010011010001101100100001001101110110010011110000110110111001001011101011112112111121122221212222122122211212111212211221112211122121222112221121111111111111111111111", "positions_angstrom": [[9.808, 4.388, 5.909], [6.827, 3.411, 7.703], [9.958, 7.005, 11.863], [0.954, 9.727, 6.357], [6.502, 7.398, 5.361], [4.903, 6.972, 9.828], [2.979, 4.5, 9.182], [2.878, 5.903, 8.265], [8.554, 7.791, 9.696], [0.759, 0.532, 5.371], [5.803, 4.938, 5.913], [9.678, 7.114, 7.365], [5.441, 5.838, 12.098], [6.288, 0.676, 12.246], [9.866, 4.404, 7.524], [3.036, 8.417, 8.937], [0.587, 9.266, 13.82], [4.779, 7.23, 7.198], [6.358, 0.833, 6.345], [9.55, 9.609, 13.362], [8.28, 4.0, 5.515], [10.03, 7.358, 5.801], [0.396, 3.266, 5.416], [7.738, 0.859, 7.243], [6.305, 4.651, 9.938], [0.888, 8.255, 5.675], [6.811, 3.658, 6.106], [9.726, 8.194, 10.776], [2.426, 9.855, 11.124], [4.859, 0.7, 7.061], [10.479, 4.151, 8.959], [2.809, 7.344, 11.365], [6.468, 3.34, 12.234], [3.263, 0.778, 7.495], [5.842, 3.425, 8.994], [3.121, 4.714, 10.757], [3.914, 7.117, 8.541], [10.159, 9.804, 7.379], [6.78, 1.931, 11.445], [6.037, 6.415, 6.556], [4.265, 3.652, 8.522], [0.068, 4.359, 12.255], [6.212, 2.098, 9.915], [1.545, 3.761, 8.889], [4.515, 7.007, 11.402], [0.844, 1.93, 6.221], [7.196, 6.24, 7.714], [6.655, 10.052, 5.364], [10.175, 5.834, 5.235], [0.683, 1.256, 10.741], [10.15, 5.44, 9.886], [2.39, 1.992, 6.784], [0.632, 8.344, 9.976], [2.32, 0.952, 10.609], [7.415, 8.677, 5.758], [9.45, 9.51, 11.686], [9.598, 3.007, 9.663], [2.97, 0.92, 9.106], [9.21, 0.554, 7.89], [8.287, 7.394, 8.133], [9.646, 1.593, 10.396], [6.299, 2.237, 5.5], [8.869, 8.301, 5.113], [2.191, 8.461, 10.291], [10.222, 1.77, 7.421], [8.109, 5.237, 11.738], [8.505, 1.877, 11.557], [6.561, 4.807, 11.517], [7.6, 8.695, 7.4], [9.02, 0.438, 9.467], [2.43, 9.941, 7.025], [9.705, 5.458, 11.455], [2.904, 9.889, 19.769], [8.327, 8.721, 13.87], [6.505, 6.329, 15.456], [6.342, 8.254, 23.422], [6.193, 2.0, 17.268], [5.803, 7.122, 18.996], [2.844, 8.257, 23.424], [4.062, 8.579, 17.194], [8.229, 5.581, 18.063], [1.177, -0.089, 18.733], [6.487, 4.753, 19.797], [4.589, 5.852, 21.42], [8.756, 4.463, 14.772], [1.782, 1.825, 19.148], [4.587, 1.854, 22.996], [9.84, 5.816, 23.381], [1.091, 8.576, 21.611], [2.841, 3.002, 23.433], [3.224, 7.208, 14.572], [6.338, 0.561, 23.367], [2.805, 4.452, 19.775], [2.841, 9.691, 21.89], [1.083, 0.606, 21.411], [6.343, 9.692, 21.894], [4.587, 0.601, 21.41], [2.877, 0.068, 14.505], [9.842, 9.696, 21.897], [9.842, 8.259, 23.428], [9.896, 4.311, 19.849], [4.592, 8.574, 21.605], [8.091, 0.605, 21.414], [4.592, 7.108, 23.0], [0.938, 3.515, 18.405], [8.264, 3.632, 18.866], [1.088, 1.854, 23.001], [3.979, -0.03, 16.168], [6.336, 3.003, 23.423], [1.323, 6.607, 19.427], [7.75, 6.784, 19.529], [7.908, 0.037, 18.98], [8.094, 7.108, 23.001], [6.302, 9.651, 19.829], [6.339, 4.442, 21.9], [2.839, 4.443, 21.906], [4.564, 5.363, 19.058], [9.718, 2.668, 17.884], [1.091, 7.11, 23.006], [9.839, 0.563, 23.371], [3.506, 4.178, 14.3], [1.15, 8.322, 18.301], [3.039, 1.899, 11.628], [9.841, 4.446, 21.907], [8.094, 5.854, 21.418], [3.672, 3.731, 16.125], [9.784, 7.214, 19.441], [5.206, 9.172, 15.068], [8.092, 3.328, 21.614], [8.095, 8.577, 21.608], [1.032, 5.478, 17.944], [2.841, 5.815, 23.377], [9.815, -0.387, 19.642], [2.837, 0.561, 23.362], [1.09, 3.329, 21.619], [6.344, 5.812, 23.371], [4.647, 7.234, 15.792], [3.305, 7.098, 19.413], [4.586, 3.325, 21.608], [8.089, 1.856, 23.0], [9.838, 3.005, 23.433], [4.535, 8.769, 19.092], [10.138, 9.916, 17.007], [1.087, 5.857, 21.423], [4.881, 8.319, 12.268], [7.264, 3.685, 16.902], [4.211, 5.585, 17.018], [3.873, 1.816, 19.585], [2.707, 8.818, 13.323], [9.348, 6.96, 16.209], [4.73, 1.912, 15.844], [6.42, 9.396, 13.328], [9.473, 2.856, 13.482], [9.391, 0.649, 13.922], [2.14, 0.208, 16.995], [8.019, 8.486, 18.273], [0.88, 0.645, 15.152], [7.113, 1.982, 19.177], [4.703, 3.314, 18.209], [8.028, 5.49, 16.047], [9.794, 8.188, 17.577], [7.39, 0.464, 17.123], [0.935, 2.451, 13.976], [1.942, 3.156, 16.713], [4.761, 0.508, 18.107], [2.319, 3.644, 12.62]]}, "notes_on_the_results": {"known_limit": "Where our DFT code holds a lanthanide's 4f shell in the core, it uses pslibrary's PAW files with an added f projector. That projector was set by agreement with VASP, so a repeat in VASP isn't wholly independent. "}, "run_times": ["melt and quench of 2 cells with the learned potential PET-MAD, 64 runs (166 atoms): 2,017 to 4,886 s each on 4 vCPUs (AMD EPYC, Intel Xeon).", "r²SCAN relaxation in our DFT code, 128 runs (166 atoms): 128 to 1,450 s each on 16 vCPUs (AMD EPYC, Intel Xeon).", "HSE06 single point in our DFT code, 4 runs (166 atoms): 413 to 630 s each on 16 vCPUs (AMD EPYC)."]}